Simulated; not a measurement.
{"step": "W(CH3)* → W* + CH3*", "face": "tetragonal WSi₂(112)", "about": "Part of a network of reactions for the thermal atomic layer deposition of WSi2 on itself. The slab was cut from the crystal at rev-vdW-DF2's lattice (a = 3.226, c = 7.858 Å), and is 8.4 Å thick, with its lowest 57% of atoms held and Si outermost. In rev-vdW-DF2 it had the lowest surface energy of 19 endings of 9 low-index faces that aren't polar, each in its smallest cell, at chemical potentials midway between those of the film's equilibria with its two neighbouring solids. In rev-vdW-DF2's tests of this slab with Cl, CO and an adatom, a finer k-mesh than the energies' moved an energy of adsorption by up to 0.005 eV (0.3%), a wider cell (where the site was the same) by 0.04 eV (2.4%), and more held layers by 0.09 eV (5.5%), where the percentages are of those energies' mean size. Its outer atoms shift off their symmetric places, in patterns that lie within 0.02 eV a cell of one another. The film is taken to be this form of the crystal, though it may grow in another, or be amorphous.", "method": "Plane-wave PAW DFT in our DFT code. rev-vdW-DF2 made the structures and vibrations, from starts that learned potentials proposed, and r²SCAN+rVV10, optB88-vdW and RPBE are single points on those structures. optB88-vdW is close kin to rev-vdW-DF2, so their agreement shows little, and RPBE has no dispersion, so it binds large fragments too weakly. A star marks what is adsorbed. Each fragment is alone in its cell on a clean face, where a film that grows is crowded and rough. Energies are electronic, with no zero-point energy unless they say so. The slab is W24Si60, with its lowest 48 atoms held, in a cell of 1.24 nm² by 25 Å, with a dipole correction. Its k-mesh is 2×2 shifted for structures and 3×3 for energies, which are extrapolated from a Gaussian smearing of 0.2 eV. Each energy had a search for lower electronic states. rev-vdW-DF2's also tested for a magnet, and the other methods have spin only where it found one. Wavenumbers are with the slab held still, so by the reduced mass the stretch of a bond to one of its atoms is too low, by up to about half where that atom is much the lighter. Reactants and products are each at their lowest found, and apart, from runs that aren't among those timed here. Atoms count as bonded within 1.22 times the sum of their covalent radii plus 0.1 Å, and hollows of different stacking aren't told apart.", "search": "The learned potential PET-MAD began 18 scans and 40 guesses with the bonds half made, and refined the lowest, which it also tried at 24 other places. Another learned potential climbed from 32 copies of the lowest tops. DFT tried 3 of the lowest paths, and a lower one may exist. Moves between sites and conformers are taken to be faster than the step. One calculator jumped between all these structures, which is the likely cause of any warning on its trajectory's energy.", "known_errors": ["Against 15 barriers of small molecules on Ru, Rh, Ir and NiAl, derived from measurements (three are those of functionals that match molecular beams, one of them RPBE), the mean absolute error was 0.41 eV (46% of the mean size) in rev-vdW-DF2, 0.50 (55%) in r²SCAN+rVV10, 0.35 (39%) in optB88-vdW and 0.16 (18%) in RPBE. On average rev-vdW-DF2 put the 7 from the gas 0.56 eV (77%) too low, the 5 splittings on the surface 0.29 eV (31%) too low and the 3 recombinations 0.28 eV (22%) too high. In rev-vdW-DF2, 29 differences between them of over 0.2 eV (0.87 on average) were 58% off, and 86% had the right sign. So rev-vdW-DF2 missed our pass mark (0.2 eV and 25%, with differences under 50% off and 85% right in sign). RPBE met it. Trends between faces are barely tested. No measured case had a halogen, a precursor or a large ligand, or was on Mo or a silicide.", "In all 26 whole reactions that were checked against tabulated enthalpies (of metal halides, carbonyls and RuO₄), all four methods put the way from the gaseous precursor to the film too far uphill, by a mean 1.6 to 1.9 eV a molecule (47% to 57% of the mean size). Their spread doesn't show this error, and how it's shared among the steps is unknown.", "A random 162 steps were searched again on PET-MAD alone, about three times as hard and from another seed. In rev-vdW-DF2 its top was over 0.1 eV lower (about 14% of a typical barrier) in 24, and that much higher in 11. Only 10 of the lower ones were converged saddles that lead to the products, and those were at most 0.5 eV lower.", "As a test of the program alone, VASP made r²SCAN+rVV10 single points on the same structures for 1099 steps of smaller fragments without spin. Its barriers differed from our DFT code's by a mean 0.004 eV (0.6% of their mean size), and by at most 0.03."], "outcome": "The top is a saddle that was converged on DFT's forces, with a negative curvature along its mode. DFT relaxations from its two sides gave the structures before and after it. Those could stop at 0.05 eV/Å, so either may be a shelf and no true minimum.", "reaction_energy_eV": {"rev-vdW-DF2": 0.03, "r²SCAN+rVV10": 0.04, "optB88-vdW": 0.02, "RPBE": 0.09, "range": "0.07 eV, of values near zero (0.02 eV without RPBE)", "signs": "too near zero to tell"}, "in_rev-vdW-DF2": {"apart": {"W(CH3)*": "W to 5 Si and 2 W", "W*": "W to 5 Si and 2 W", "CH3*": "C to 1 Si"}, "along_the_path": {"before": {"eV_against_the_top_on_the_structures_mesh": -0.06, "parting_W1–C2_Å": 2.66, "bonded": "W to 5 Si and 2 W; C to 1 Si"}, "top": {"eV_against_the_top_on_the_structures_mesh": 0.0, "parting_W1–C2_Å": 3.22, "bonded": "W to 5 Si and 2 W; C to 1 Si"}, "after": {"eV_against_the_top_on_the_structures_mesh": -0.01, "parting_W1–C2_Å": 3.54, "bonded": "W to 5 Si and 2 W; C to 1 Si"}}, "at_the_top": {"bonds_to_the_slab_Å": {"W1–Si(s)": [2.42, 2.44, 2.45, 2.55, 2.55], "W1–W(s)": [2.94, 3.2], "C2–Si(s)": [1.92]}, "own_bonds_Å": {"C2–H3": 1.1, "C2–H4": 1.11, "C2–H5": 1.1}, "bader_charge_e": -0.72, "bader_charges_e": {"W1": -0.09, "C2": -0.67, "H3": 0.03, "H4": -0.03, "H5": 0.03}, "work_function_eV": {"clean": 4.63, "with_it": 4.33}, "d_band_centre_of_the_bonded_atoms_when_clean_eV": -0.31, "largest_move_of_a_slab_atom_Å": 0.24, "wavenumbers_cm-1": "35 116 122 145 164 171 503 685 718 1210 1369 1386 2839 2964 3027", "structure_Å": "W1 0.00 0.00 0.54; C2 -2.66 0.93 2.11; H3 -3.00 1.95 2.37; H4 -1.71 0.77 2.68; H5 -3.39 0.19 2.46; Si(s) -0.18 0.10 -1.86; W(s) -0.95 2.53 -1.18; W(s) 2.27 -0.69 -1.19; Si(s) 1.47 1.72 -0.40; Si(s) -1.74 -1.53 -0.51; Si(s) -2.40 0.82 0.22; Si(s) 0.68 -2.31 0.14"}}, "doubts": ["Some of these results are doubtful; see the notes after them."], "notes_on_the_results": {"doubts": ["On a rigid slab the saddle has no imaginary mode, so its lowest one is left out of the rates."]}, "run_times": ["a search for a fragment's poses with the learned potential PET-MAD (89 atoms): 233 s on 16 vCPUs (AMD EPYC).", "a search for a step's saddles with the learned potential PET-MAD (89 atoms): 1,506 s on 16 vCPUs (AMD EPYC).", "rev-vdW-DF2 search for a saddle and its ends in our DFT code, with the learned potential PET-MAD choosing the steps, 2 runs (89 atoms): 491 to 1,081 s each on 16 vCPUs (AMD EPYC).", "rev-vdW-DF2 relaxation of a slab in our DFT code (84 atoms): 26 s on 16 vCPUs (AMD EPYC).", "rev-vdW-DF2 single point on a slab in our DFT code, with a search for lower electronic states, 3 runs (84 to 89 atoms): 16 to 288 s each on 16 vCPUs (AMD EPYC).", "r²SCAN+rVV10 single point on a slab in our DFT code, with a search for lower electronic states, 2 runs (84 to 89 atoms): 82 to 196 s each on 16 vCPUs (AMD EPYC).", "optB88-vdW single point on a slab in our DFT code, with a search for lower electronic states, 2 runs (84 to 89 atoms): 29 to 44 s each on 16 vCPUs (AMD EPYC).", "RPBE single point on a slab in our DFT code, with a search for lower electronic states, 2 runs (84 to 89 atoms): 19 to 36 s each on 16 vCPUs (AMD EPYC).", "searches for saddles and their ends with a learned potential, and not DFT (89 atoms): 40 s on one shared H100.", "rev-vdW-DF2 force constants of an adsorbate by finite differences in our DFT code (89 atoms): 449 s on 16 vCPUs (AMD EPYC)."]}